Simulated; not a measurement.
{"property": "adsorption energy", "adsorbate": "CH3", "adsorbate_name": "methyl radical", "adsorbate_formula": "CH3", "surface": "bare Ir(111)", "series": ["Adsorption of CHx on bare Ir(111), changing the number of H", "Adsorption of the radicals CH3, NH2, OH and F on bare Ir(111), changing the element", "Adsorption of CH3 on the close-packed faces of bare metals, changing the metal"], "definition": "The energy of the slab with one adsorbate, less those of the relaxed clean slab and the free adsorbate, so that a negative one means binding. It has no zero-point, thermal or spin–orbit term.", "method": "Plane-wave PAW DFT, with a dipole correction and Gaussian smearing of 0.2 eV, extrapolated to none. r²SCAN+rVV10 relaxed the slabs at a cutoff of 570 eV with a shifted 2×2 mesh, and their energies are single points with a shifted 3×3 mesh. rev-vdW-DF2, vdW-DF2 and RPBE each relaxed the lowest structure and its references again, with no search of its own (so a looser form may be lower in it) and with the slab scaled to its own lattice, at 510 eV (570 for vdW-DF2). The free adsorbate is in a box, at Γ with 0.01 eV of smearing. The DFT code's cutoffs are the middle of a smooth edge, and its single points have its search for lower electronic states. The slab's runs have no spin, and that with the adsorbate was tested for a magnetic state.", "slab": "The slab was cut from the bulk crystal, with 4 atomic layers. The lowest 2 are held at the bulk's places. Its cell has 64 Ir, and one adsorbate on one side, which is 0.98 per nm².", "search": "The learned potential PET-MAD with D3 and another learned potential proposed poses from 208 starts and 48 further moves. DFT took a few steps in 7 trials, and went on to relax 4. The search was for the whole molecule, and didn't look for its reactions, whose products may lie much lower. Starts were put in contact, so a barrier may lie between the gas and a structure here.", "known_errors": "Against 21 measured energies of atoms, CH₃, CO and NO on late transition metals, most at a higher coverage than ours, r²SCAN+rVV10 failed our check. It missed them by 0.55 eV on average (23% of their mean), always binding too strongly, and changes between like cases by 0.14 eV (38%). The other methods' errors in the energies were 20% in rev-vdW-DF2, 8% in vdW-DF2 and 8% in RPBE. For CO and NO alone r²SCAN+rVV10's error was 51%, and it put CO on another site on 4 of 5 metals where it is measured on top. Against the RPA on its own structures, on Cu, Ru, Mo and TiN, r²SCAN+rVV10 bound molecules more strongly by 0.42 eV on average (44%, in 38 cases), and atoms and radicals by 0.45 eV (12%, in 17). rev-vdW-DF2 did so by 21% and 13%. In 70 random cases, two searches that were at least as thorough as this one differed by over 0.05 eV in five (by up to 1.2 eV, or about 50%), and in a sixth only one of them found a minimum with the molecule whole. So a lower structure is missed in a few per cent or more. In 25 cases, 1.3 to 2 times the area moved the energy by 0.02 eV on average (1%), and 0.19 at most. On ten metallic faces two more held layers moved CO's and O's energies by 0.06 eV on average (2%), and by 0.13 at most. ", "adsorption_energy_eV": {"r²SCAN+rVV10": -2.07, "rev-vdW-DF2": -2.15, "vdW-DF2": -1.76, "RPBE": -1.64}, "agreement": "The 4 functionals agree on the sign. They span 0.51 eV, or 25% of r²SCAN+rVV10's value.", "in_r²SCAN+rVV10": {"geometry": {"about": "A bond here is a distance within 0.4 Å of the sum of two covalent radii, or 0.3 Å with H.", "binding": "Its C is bonded to 1 Ir of the surface.", "bonds_to_the_surface": {"adsorbate C (which had bonds to 3 H) to surface Ir": {"ang": [2.11], "bond_index_ICOBI": [0.69]}}, "height_of_its_lowest_C_over_the_outermost_Ir_ang": 2.22, "its_most_changed_bonds_free_and_adsorbed_ang": {"C–H": [[1.078, 1.091], [1.078, 1.091], [1.078, 1.09]]}, "angles_free_and_adsorbed_deg": {"at its bonded C": [[120.0, 120.0, 120.0], [109.6, 109.6, 109.6]]}, "largest_move_in_the_slab_but_for_H_ang": {"Ir": 0.11}, "shortest_distance_to_its_periodic_images_ang": 9.06}, "parts_of_the_energy_eV": {"straining_the_slab": 0.09, "straining_the_adsorbate": 0.31, "joining_the_two_in_those_shapes": -2.47}, "rVV10's_term_within_the_whole_eV": -0.18, "bader_charges_e": {"net_on_the_adsorbate's_atoms": -0.11, "at_its_closest_bonds_before_and_after": {"adsorbate C (which had bonds to 3 H)": [-0.1, -0.15], "surface Ir": [-0.07, 0.09]}}, "dipole_of_the_free_adsorbate_debye": 0.0, "work_function_clean_and_covered_eV": [5.63, 5.43], "d_band_centre_of_the_clean_site_from_the_fermi_level_eV": {"Ir": -2.32}, "moments_muB": {"free_adsorbate": 1.0, "clean_slab": 0.0, "slab_with_the_adsorbate": 0.0, "of_which_on_the_adsorbate_by_hirshfeld": 0.0}, "vibrations": {"about": "Harmonic and unscaled. The slab is fixed. Modes against the surface are rough, and those under 100 cm⁻¹ aren't listed.", "free_per_cm": [3295, 3294, 3111, 1401, 1401, 552], "adsorbed_per_cm": [3105, 3104, 3003, 1426, 1426, 1206, 766, 761, 492, 109, 109], "change_of_zero_point_energy_on_adsorption_eV": 0.16}, "other_relaxed_structures": [{"binding": "Its C is bonded to 2 Ir of the surface; 1 of its H is bonded to 1 Ir of the surface.", "closest_bonds": ["adsorbate C (which had bonds to 3 H) to surface Ir, 2.11 Å", "adsorbate H (which had bonds to 1 C) to surface Ir, 1.89 Å"], "energy_from_the_same_zero_eV": -1.89}, {"binding": "Its C is bonded to 3 Ir of the surface, in a hollow with no atom of the next layer beneath it.", "closest_bonds": ["adsorbate C (which had bonds to 3 H) to surface Ir, 2.29 Å", "adsorbate C (which had bonds to 3 H) to surface Ir, 2.30 Å"], "energy_from_the_same_zero_eV": -1.85}], "structure": {"about": "In Å, from the slab's nearest atom, with z along the outward normal.", "cell_ang": [[10.844, 0.0, 0.0], [-5.422, 9.391, 0.0], [0.0, 0.0, 24.0]], "adsorbate": ["C -0.02 0.02 2.11", "H -0.90 0.56 2.47", "H -0.06 -1.01 2.48", "H 0.88 0.51 2.48"], "nearest_atoms_of_the_slab": ["Ir 0.00 0.00 0.00", "Ir -1.36 2.37 -0.12", "Ir -1.37 -2.36 -0.12", "Ir -2.73 0.00 -0.12", "Ir 2.73 0.00 -0.12", "Ir 1.36 2.36 -0.12", "Ir 1.36 -2.36 -0.12", "Ir -4.07 2.35 -0.11", "Ir 4.06 2.35 -0.11", "Ir 0.00 -4.69 -0.11"]}}, "as_the_other_functionals_relaxed_it": {"rev-vdW-DF2": {"lattice_longer_by_percent": 0.6, "bond_from_its_C_to_Ir_ang": 2.12}, "vdW-DF2": {"lattice_longer_by_percent": 4.0, "bond_from_its_C_to_Ir_ang": 2.17}, "RPBE": {"lattice_longer_by_percent": 1.4, "bond_from_its_C_to_Ir_ang": 2.14}}, "orbital_levels_from_the_vacuum_eV": {"about": "An empty level within 1.2 eV of the vacuum is left out.", "r²SCAN+rVV10": {"free_adsorbate": {"highest_filled": -5.86, "lowest_empty": -2.01}}}, "runs_below": "They are those on the slab with its adsorbate, and any that ran out of memory. The references' had like inputs, and are left out with their warnings. The first steps were stopped after six on purpose, which the DFT code can call a failure.", "run_times": ["relaxations with a learned potential, and not DFT (68 atoms): 15 s on one shared H100.", "search for poses with the learned potential PET-MAD-S 1.6.0 and D3 (68 atoms): 563 s on 16 vCPUs (AMD EPYC).", "r²SCAN+rVV10 first steps from several poses in the DFT code, 2 runs (68 atoms): 491 to 771 s each on 8 vCPUs (AMD EPYC, Intel Xeon).", "r²SCAN+rVV10 relaxation, 2 runs (68 atoms): 189 to 286 s each on 8 vCPUs (AMD EPYC).", "r²SCAN+rVV10 forces at displaced structures, for vibrations, in the DFT code (68 atoms): 1,595 s on 8 vCPUs (AMD EPYC).", "r²SCAN+rVV10 single point (68 atoms): 802 s on 16 vCPUs (AMD EPYC).", "r²SCAN+rVV10 single point, 2 runs (68 atoms): 414 to 424 s each on 8 vCPUs (AMD EPYC, Intel Xeon).", "rev-vdW-DF2 relaxation (68 atoms): 96 s on 8 vCPUs (AMD EPYC).", "rev-vdW-DF2 single point (68 atoms): 122 s on 8 vCPUs (AMD EPYC).", "vdW-DF2 relaxation (68 atoms): 208 s on 8 vCPUs (AMD EPYC).", "vdW-DF2 single point (68 atoms): 158 s on 8 vCPUs (AMD EPYC).", "RPBE relaxation (68 atoms): 174 s on 8 vCPUs (AMD EPYC).", "RPBE single point (68 atoms): 122 s on 8 vCPUs (AMD EPYC)."]}